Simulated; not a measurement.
{"formula": "Ba2BiSbTe5", "space_group": "Cmc2_1", "property": "plasma frequency and Fermi velocity", "method": {"name": "r²SCAN+rVV10", "program": "The DFT code and BoltzTraP2 26.3.1", "known_error": "In our tests on 28 metals, its plasma frequencies missed the measured ones by 13% in the median and were mostly too high, most of all in the magnets Fe and FeSn, at 1.7 and 2.6 times the measured."}, "notes": ["BoltzTraP2 interpolated the bands from 432 irreducible k-points. The sums over the Fermi surface are at 300 K, without spin–orbit coupling. The plasma frequency is Drude's, unscreened. All electrons are taken to have one mean free path λ, which isn't calculated. Correlations that make electrons heavier are left out."], "caution": "Some of these results are doubtful; see the notes after them.", "structure": {"cell": {"a": 4.685, "b": 19.94, "c": 14.413}, "sites": [["Ba", "4a", 0, 0.1055, 0], ["Ba", "4a", 0, 0.1337, 0.3686], ["Bi", "4a", 0, 0.2157, 0.6548], ["Sb", "4a", 0, 0.4559, 0.2328], ["Te", "4a", 0, 0.0589, 0.6087], ["Te", "4a", 0, 0.2771, 0.012], ["Te", "4a", 0, 0.3215, 0.308], ["Te", "4a", 0, 0.3676, 0.6837], ["Te", "4a", 0, 0.4898, 0.9233]], "relaxed_in": "r²SCAN+rVV10", "starting_structure": "a calculated one from the Alexandria database"}, "values": {"plasma_frequency_eV": 0.87, "rms_fermi_velocity_1e5_m_per_s": 3.67, "resistivity_times_mean_free_path_1e-16_ohm_m2": 253, "lowest_plasma_frequency_eV": 0.51, "highest_plasma_frequency_eV": 1.05, "resistivity_times_mean_free_path_along_best_axis_1e-16_ohm_m2": 188, "resistivity_times_mean_free_path_along_worst_axis_1e-16_ohm_m2": 563}, "ground_state": {"method": "r²SCAN+rVV10", "program": "dft", "energy_above_hull_meV_per_atom": 54, "magnetic_order": "none"}, "notes_on_the_results": {"notes": ["The plasma frequency is 1.05 eV along c, 0.97 along b and 0.51 along a, with a root mean square of 0.87. On their own k-mesh, these sums have 0.081 states per eV and atom at the Fermi level.", "The resistivity times λ is 188 × 10⁻¹⁶ Ω m² along c, 210 along b and 563 along a, with a harmonic mean of 253.", "In this method it has few carriers, whose number rests on a slight overlap of the bands, so these figures are only rough.", "The remaining notes are on the crystal's structure and ground state.", "The ground state's bands, in r²SCAN+rVV10, touch or overlap only slightly, and that functional can close a real gap.", "Spin–orbit coupling takes the ground state's density of states at the Fermi level from 0.08 to 0.17 per eV per atom."]}, "run_times": {"this_property": ["r²SCAN+rVV10 single point with band energies, 7 runs (18 atoms, 80 k-points): from 18 s (bands at 28 k-points) to 3.0 min (bands at 320 k-points) on 16 vCPUs (AMD EPYC), summing to 12 min.", "BoltzTraP2, band interpolation and Boltzmann transport, 4 runs (18 atoms, 5 bands): from 2 s (28 irreducible k-points) to 3 s (432 irreducible k-points) on 4 vCPUs, summing to 10 s.", "Together these used 3.1 vCPU-hours."]}}